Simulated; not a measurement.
{"formula": "K4Er(P3O9)2Cl·3H2O", "space_group": "P6_3/m", "property": "elastic stiffness", "method": {"name": "r²SCAN, from the stresses under strains of about 1% with the atoms relaxed, at 0 K", "program": "our DFT code", "known_error": "In our tests of r²SCAN on semiconductors and insulators without moments, the bulk modulus was typically 6% from the measured one (167 crystals), and the shear modulus 4%, mostly too high (57)."}, "notes": ["The constants are the independent ones, in Voigt's notation, with x along a and y in the plane of a and b.", "The first three moduli are a polycrystal's, as Hill's means of Reuss's and Voigt's bounds, and they give the sound speeds and the Debye temperature. The hydrostatic bulk modulus is a single crystal's, in the limit of zero pressure. The minimum conductivity is Cahill's estimate of what vibrations alone would carry in the same solid fully disordered, at high temperature, and isn't the crystal's.", "An elastically stable crystal can still have unstable vibrations.", "With 4f held in the core, any softening from those electrons' order or their response to a strain is left out. In our tests on 19 such crystals of trivalent lanthanides, eight of them elements, the bulk modulus was typically 4% from the measured one.", "The remaining notes are on the crystal's structure and ground state.", "Er is calculated as trivalent, with its 4f electrons held in the core, so their moment and levels are left out. Its PAW file is pslibrary's, regenerated with an added f projector that was set by agreement with VASP.", "The gap in r²SCAN is usually too narrow, but the 4f levels that are left out, above all Pr's and Tb's, can really lie inside a wide gap, and make the real one narrower still."], "caution": "Some of these results are doubtful; see the notes after them.", "values": {"bulk_modulus_GPa": 27.8, "shear_modulus_GPa": 16.5, "young_modulus_GPa": 41.3, "poisson_ratio": 0.25, "elastically_stable": true, "elastic_constants_GPa": {"C11": 33.9, "C12": 12.9, "C13": 25.0, "C33": 96.1, "C44": 23.2}, "density_g_per_cm3": 2.88, "hydrostatic_bulk_modulus_GPa": 23.4, "bulk_modulus_bounds_GPa": [23.4, 32.2], "shear_modulus_bounds_GPa": [14.8, 18.1], "universal_anisotropy_index": 1.5, "bulk_over_shear_modulus": 1.69, "young_moduli_along_x_y_z_GPa": [25.9, 25.9, 69.4], "linear_compressibilities_along_x_y_z_per_TPa": [21.9, 21.9, -0.99], "longitudinal_sound_speed_km_per_s": 4.16, "transverse_sound_speed_km_per_s": 2.39, "mean_sound_speed_km_per_s": 2.66, "debye_temperature_K": 335, "minimum_lattice_thermal_conductivity_W_per_m_K": 0.89}, "structure": {"cell": {"a": 9.869, "c": 12.129}, "sites": [["K", "2b", 0, 0, 0], ["K", "6h", 0.3273, 0.0506, 0.25], ["Er", "2c", "1/3", "2/3", 0.25], ["H", "12i", 0.0233, 0.6343, 0.1857], ["P", "12i", 0.197, 0.481, 0.5086], ["O", "6h", 0.0554, 0.5978, 0.25], ["O", "12i", 0.0954, 0.3406, 0.5748], ["O", "12i", 0.1713, 0.6237, 0.5493], ["O", "12i", 0.1922, 0.4771, 0.1145], ["Cl", "2a", 0, 0, 0.25]], "relaxed_in": "r²SCAN", "starting_structure": "a calculated one from the Materials Project"}, "ground_state": {"method": "r²SCAN", "program": "our DFT code", "energy_above_hull_meV_per_atom": 23, "magnetic_order_without_4f_moments": "none"}, "notes_on_the_results": {"notes": ["The crystal is so anisotropic that its polycrystal's bulk modulus, and what follows from that, is only a rough guide."]}, "run_times": {"this_property": ["Our DFT code, r²SCAN relaxation in a fixed cell for the elastic constants, 5 runs (78 atoms, 3×3×3 k-mesh): from 59 s to 2.0 min (both of those: 7 steps) on 16 vCPUs, summing to 6.6 min."]}}